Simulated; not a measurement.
{"formula": "La3AuSiS7", "space_group": "P6_3", "property": "large polarons", "method": {"name": "r²SCAN, by Fröhlich's model and Feynman's solution of it, from the band masses, the Born charges and the vibrations at Γ", "program": "dft", "known_error": "In our tests on six simple semiconductors and halides, the electrons' coupling lay within 20% of the value that follows from measurements in five (listed by Devreese, arXiv:cond-mat/0004497) and was half of it in CuCl (whose measured phonon we took from memory), and holes, edges of d or f bands and compounds of Pb, Bi or Po weren't tested."}, "notes": ["Spin–orbit coupling is left out. Where an edge is made of the levels of Au, other than s levels, it can change that carrier's mass severalfold, and the other values change with the mass.", "Masses are in electron masses, at the polar phonons' energy from each band edge, and α is the Fröhlich coupling. The model leaves out short-range forces, which can trap a carrier whatever its α.", "Here k is in the reciprocal vectors of the cell that is given.", "The remaining notes are on the crystal's structure and ground state.", "The gap in r²SCAN is typically 20 to 30% too narrow, by our tests.", "With spin–orbit coupling a gap in r²SCAN is usually too narrow, so it needn't be nearer the real one than the gap without."], "values": {"electron_frohlich_coupling": 1.79, "electron_polaron_binding_meV": 57, "electron_polaron_mass_m_e": 1.5, "hole_frohlich_coupling": 2.63, "hole_polaron_binding_meV": 87, "hole_polaron_mass_m_e": 2.7, "mean_longitudinal_polar_phonon_meV": 31}, "structure": {"cell": {"a": 10.446, "c": 5.874}, "sites": [["La", "6c", 0.1219, 0.3585, 0], ["Au", "2a", 0, 0, 0.0223], ["Si", "2b", "1/3", "2/3", 0.4115], ["S", "2b", "1/3", "2/3", 0.7702], ["S", "6c", 0.0879, 0.2636, 0.512], ["S", "6c", 0.1183, 0.5915, 0.2712]], "relaxed_in": "r²SCAN", "starting_structure": "a guess, made by putting other elements into another crystal's structure, and relaxing or resizing it with learned potentials"}, "ground_state": {"method": "r²SCAN", "program": "dft", "energy_above_hull_meV_per_atom": 0, "magnetic_order": "none"}, "notes_on_the_results": {"notes": ["ε∞ is 6.78 and ε₀ is 15.2, and 1/ε∞ − 1/ε₀, as a mean over directions, is 0.0819. The longitudinal polar modes that screen most lie between 19 and 62 meV. One mean stands for them only roughly.", "Electrons, at K: the conductivity mass is 1.1, and α uses ⟨√m⟩² = 1.0. Summed over the polar modes, α is 1.79, and with a mean phonon of 31 meV the length √(ħ/2mω) is 10.7 Å. The polaron is bound by 57.5 meV, and its mass is 1.5.", "Holes, at K: the conductivity mass is 0.86, and α uses ⟨√m⟩² = 2.4. Summed over the polar modes, α is 2.63, and with a mean phonon of 32 meV the length √(ħ/2mω) is 7.1 Å. The polaron is bound by 86.7 meV, and its mass is 2.7. With the band's anisotropy, the coupling adds to the polaron's mass, to first order, as α = 5.17 would in a round band. By direction and band, the masses run from about 0.29 to 27 or more, so one mass stands for them only roughly. Another valley at a point near k = (0, 0, 0.36), 0.13 eV further from the gap, is left out.", "Each band within 0.12 eV of an edge is calculated out to 0.4 Å⁻¹ from it, and interpolated smoothly between the calculated directions. The conductivity mass is from the carriers' mean squared speed in those bands, by Boltzmann's weights. Their kT is set to two fifths of the phonons' energy, so that a parabolic band's current would be carried at that energy.", "For the coupling and the range of masses, a band is taken as a parabola in each direction, which understates α and the polaron's mass where it flattens further out. Where it doesn't reach the phonons' energy, the parabola is fitted where it comes nearest to that, and is rough. In the coupling, a split-off band counts by its Boltzmann factor at 300 K, or is left out if it's over 0.04 eV away and flat in some direction. A polaron's mass is the conductivity mass times the factor that Feynman's whole solution gives for the ellipsoid that best fits its band."]}, "run_times": {"this_property": ["r²SCAN DFPT Γ-point phonons, permittivity and Born charges with their ground state (24 atoms, 45 k-points, further k-points of its own for the field's response): 2.5 min on 16 vCPUs (AMD EPYC).", "r²SCAN single point with band energies (24 atoms, 36 k-points, bands at 71 k-points): 43 s on 16 vCPUs (AMD EPYC).", "r²SCAN single point with band energies, 4 runs (24 atoms, 36 k-points): from 23 s (bands at 1 k-point) to 39 s (bands at 6 k-points) on 4 vCPUs (AMD EPYC), summing to 2.3 min.", "r²SCAN single point with band energies (24 atoms, 36 k-points, bands at 169 k-points): 4.7 min on 4 vCPUs (Intel Xeon).", "Together these used 79 vCPU-minutes."]}}